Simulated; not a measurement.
{"formula": "VFeRuAl", "space_group": "F-43m", "property": "dielectric response", "method": {"name": "r²SCAN perturbation theory, at 0 K", "program": "dft", "known_error": "In our tests against measurements, in r²SCAN, electronic permittivities were typically 5% off (81 crystals)."}, "notes": ["HSE06, or a U, can also open a gap in a crystal that is really a metal, and an insulator's response then doesn't apply to it.", "The remaining notes are on the crystal's structure and ground state.", "r²SCAN puts the magnetic metals Cr, Fe and Co too low in energy beside many of their compounds, so one that has been made can seem unstable, most of all where that element is among its competing phases."], "caution": "The crystal's structure or ground state is in some doubt; see the notes after the results.", "values": {"static_permittivity": null, "electronic_permittivity": null, "ionic_permittivity": null, "refractive_index": null, "principal_refractive_indices": null, "birefringence": null, "reflectance_below_the_gap": null, "electronic_polarisability_Å3_per_formula_unit": null, "static_permittivity_tensor": null, "electronic_permittivity_tensor": null, "born_charges_e": null, "infrared_active_frequencies_cm-1": null, "permittivity_that_each_adds": null, "other_optical_frequencies_cm-1": null, "highest_polar_longitudinal_frequency_cm-1": null}, "structure": {"cell": {"a": 5.827}, "sites": [["V", "4a", 0, 0, 0], ["Fe", "4c", 0.25, 0.25, 0.25], ["Ru", "4d", 0.75, 0.75, 0.75], ["Al", "4b", 0.5, 0.5, 0.5]], "relaxed_in": "r²SCAN", "starting_structure": "a calculated one from the Open Quantum Materials Database"}, "ground_state": {"method": "r²SCAN", "program": "dft", "energy_above_hull_meV_per_atom": 30, "magnetic_order": "none"}, "notes_on_the_results": {"notes": ["No permittivity is given. In r²SCAN the crystal has no gap, so it screens a steady field completely.", "The crystal has no gap in r²SCAN, and a separate run found one of 0.76 eV in HSE06. In our tests on eight semiconductors of Ru or Ir, HSE06's gaps were 0.3 eV wider than measured on average, and r²SCAN's were the nearer in six.", "The remaining notes are on the crystal's structure and ground state.", "The ground state's bands, in r²SCAN, touch or overlap only slightly, and that functional can close a real gap."]}}